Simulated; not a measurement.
{"formula": "Sr2MgAu3In4", "space_group": "P-4m2", "property": "orbital make-up of the electronic states", "method": {"name": "r²SCAN, with Löwdin's projections of the states", "program": "our DFT code", "known_error": "In our tests on 61 crystals, our DFT code and VASP agreed within 0.05 eV on a centre and 1 point on a share nine times in ten, but another choice of orbitals often changes a share by 10 to 60% of itself, and typically moves a centre by 0.1 eV, or by 0.3 for an early metal's d and 0.7 for a metal's p."}, "notes": ["Our DFT code projects the states on free atoms' orbitals, made orthogonal by Löwdin's method, and our own script averages over energy, so counts and shares are approximate.", "A shell's centre is the mean energy of the middle 80% of its filled states, over all its element's atoms, and its marks are the means around their 10% and 90% points. Its count includes its share of the bonds, so a formally empty shell has one too.", "Energies are from the Fermi level, and states are counted down to −12 eV, or −17 for In 5s and In 5p. A shell may have gaps between its marks, so its centre is a mean and needn't be a level. Weight in a distant band can pull a mark far out, and the centre too.", "Densities of states are of both spins, and are converged to about 5%, except beside narrow peaks and in dips. Those at the Fermi level are averaged over about 0.1 eV, so beside a steep edge they take in its tail.", "The rest of the states lies in shells that aren't named, such as most elements' outer s, or in no orbital, as between the atoms. Most metals' empty p shells aren't projected on, so their neighbours' counts and shares take in part of that weight.", "The empty d shell of Sr is projected on for the shares, and not for the counts.", "The d shell of Sr is wide enough to take in part of the neighbours' states, so its weight at the Fermi level can be too high.", "These states are calculated without spin–orbit coupling, which would split Au 5d and In 5p."], "values": {"filled_shells": {"Au 5d": {"electrons_per_atom": 9.7, "centre_eV": -4.76, "lower_mark_eV": -5.5, "upper_mark_eV": -3.8}, "In 5s": {"electrons_per_atom": 1.4, "centre_eV": -5.56, "lower_mark_eV": -8.1, "upper_mark_eV": -1.6}, "In 5p": {"electrons_per_atom": 2.6, "centre_eV": -2.46, "lower_mark_eV": -6.1, "upper_mark_eV": -0.3}}, "states_at_the_fermi_level_per_eV_per_atom": 0.48, "mean_states_per_eV_per_atom_in_ranges_from_the_fermi_level": {"−1.5 to 0 eV": 0.45, "−0.3 to 0 eV": 0.49, "0 to 0.3 eV": 0.47, "0 to 1.5 eV": 0.34}, "shares_at_the_fermi_level_percent": {"In 5p": 58, "Sr 4d": 21, "Au 5d": 6, "In 5s": 4, "the rest": 11}, "states_at_the_fermi_level_per_eV_per_atom_of_its_element": {"Sr 4d": 0.5, "Au 5d": 0.093, "In 5s": 0.05, "In 5p": 0.7}}, "structure": {"cell": {"a": 4.517, "c": 12.344}, "sites": [["Sr", "2g", 0, 0.5, 0.2585], ["Mg", "1a", 0, 0, 0], ["Au", "1b", 0.5, 0.5, 0], ["Au", "2g", 0, 0.5, 0.6378], ["In", "1c", 0.5, 0.5, 0.5], ["In", "1d", 0, 0, 0.5], ["In", "2g", 0, 0.5, 0.8582]], "relaxed_in": "r²SCAN", "starting_structure": "a calculated one from the Alexandria database"}, "ground_state": {"method": "r²SCAN", "program": "our DFT code", "energy_above_hull_meV_per_atom": 64, "magnetic_order": "none"}, "notes_on_the_results": {"notes": ["Within 1.5 eV of the Fermi level the density of states, per eV and atom and averaged over about 0.1 eV, is highest (0.55) at −0.40 eV. It stays above half of that from −2.08 to +1.03 eV, which reaches beyond those 1.5 eV. Within 1.5 eV of the Fermi level it is lowest (0.18) at +1.30 eV."]}, "run_times": {"this_property": ["Our DFT code, r²SCAN single point with density of states, 2 runs (10 atoms, 192 k-points, 1,350-point k-mesh for the density of states): 31 to 34 s each on 16 vCPUs (AMD EPYC).", "Of these, the runs added for the analysis of the shells (methods run: r²SCAN) used 8.3 vCPU-minutes.", "Of these, the runs added for the analysis of the Fermi level (methods run: r²SCAN) used 9.1 vCPU-minutes.", "A calculation may also rest on runs that weren't added for it."]}}